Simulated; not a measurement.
{"formula": "TlVBr4", "space_group": "C2/m", "property": "refractive index and optical absorption", "method": {"name": "r²SCAN+U+rVV10 by independent particles, moved to HSE06's gap, without excitons, local fields, phonons or spin–orbit coupling", "program": "dft", "known_error": "We have no test on magnets, and in our tests on 54 other crystals with direct gaps over 1.2 eV, it missed the refractive index measured below the gap by 3% on average."}, "notes": ["HSE06 can hold up moments and open a false gap in a compound that is really a metal, as many with one d electron or a mixed valence are.", "The onsets share the error of HSE06's gap. In our tests on 44 magnetic insulators of 3d metals, HSE06 missed the measured gap, mostly an edge of absorption, by 0.7 eV on average, and was usually too wide.", "Coordinates of k are in the reciprocal axes of the conventional cell.", "The remaining notes are on the crystal's structure and ground state.", "In our tests on five chlorides and bromides, the gap in r²SCAN with a U was up to 1.5 eV too narrow.", "r²SCAN+U+rVV10 can choose the wrong magnetic order, or give one to a crystal that really has none."], "caution": "Some of these results are doubtful; see the notes after them.", "values": {"refractive_index_at_long_wavelengths": 2.2, "electronic_permittivity": 4.86, "refractive_index_at_589_nm": 2.44, "refractive_index_at_589_nm_by_polarisation": {"at 3° from a": 2.21, "along b": 2.46, "nearly perpendicular to the ab plane": 2.72}, "birefringence_at_long_wavelengths": 0.271, "birefringence_at_589_nm": 0.505, "abbe_number": null, "onset_of_direct_absorption_at_1_per_μm_eV": 2.0, "onset_above_band_gap_eV": 0.05, "onset_of_direct_absorption_at_10_per_μm_eV": 2.53, "direct_absorption_at_589_nm_per_μm": 8.9, "efficiency_of_an_ideal_solar_cell_0.5_μm_thick_by_direct_absorption_percent": 22.1}, "structure": {"cell": {"a": 12.127, "b": 3.807, "c": 8.158, "beta": 109.61}, "sites": [["Tl", "2a", 0, 0, 0], ["V", "2d", 0, 0.5, 0.5], ["Br", "4i", 0.1184, 0, 0.4224], ["Br", "4i", 0.3573, 0, 0.1949]], "relaxed_in": "r²SCAN+U+rVV10 (U = 1 eV on V)", "starting_structure": "a calculated one from the Alexandria database"}, "ground_state": {"method": "r²SCAN+U+rVV10", "program": "dft", "energy_above_hull_meV_per_atom": 50, "magnetic_order": "ferromagnetic", "kind_of_order_is_decided_in_this_method": false}, "notes_on_the_results": {"notes": ["Every transition is moved up by 1.13 eV, which makes the least direct gap 2.00 eV, as in HSE06. The band gap in HSE06 is 1.95 eV, and without phonons nothing is absorbed between the two.", "The transition across r²SCAN+U+rVV10's least direct gap, at a point near k = (0.05, 0.2, 0), is weak: its Kane energy 2|p|²/m is 0.23 eV, as a mean over polarisations. No transition at that point up to 3.0 eV higher has a mean Kane energy of 1 eV.", "Some polarisation reaches 1 per μm at 2.00 eV, and at 2.47 eV all of them do, a spread of 0.47 eV. The first polarisation lies at 4° from c and the last nearly perpendicular to the bc plane, 85° apart.", "Up to 9 eV, the mean ε₂, smoothed by 0.1 eV, has 5 peaks, of which the lowest in energy and the most prominent are 1.5 at 2.1 eV, 1.8 at 3.0 eV, 2.9 at 4.3 eV and 5.6 at 6.8 eV.", "Light of 589 nm lies above the direct gap, so the index there is the real part of a complex one, which we haven't tested and which can change fast with the wavelength. The mean index rises by 0.0146 from 656 to 486 nm, for an Abbe number of 97.9, which doesn't count, since the crystal absorbs at or near those wavelengths.", "Sunlight (AM1.5G) offers 15.6 mA/cm² above the band gap of 1.95 eV, of which a film 500 nm thick on a mirror, with no reflection at its front, absorbs 14.5. With only the radiative loss of a perfect absorber with that gap, a film's efficiency would be 22.1%. That is as uncertain as the absorption near the edge.", "The shift exceeds the gap that it corrects, so the strength of the absorption near the edge is uncertain. Where that absorption is strong, the index is uncertain too, even at long wavelengths. In a magnet one shift for all transitions is crude, and those within an ion's own shell, which colour many such crystals, are missing. Local fields would lower the index and the absorption most for light polarised perpendicular to its layers. In our tests on four layered semiconductors, that index less the one within the layers was 0.2 to 0.6 too high, so a large birefringence may be half the real one, and a small one many times too small or of the wrong sign. If p, d or f levels of Tl form a band edge, spin–orbit coupling mixes them, which can brighten a weak or forbidden transition, though not one that parity forbids, and can shrink the spread between polarisations.", "The remaining notes are on the crystal's structure and ground state.", "The magnetic order is undecided, since the lowest states are too close to rank with confidence."]}, "run_times": {"this_property": ["HSE06 single point with band energies (6 atoms, 36 k-points, bands at 8 k-points, spin-polarised): 9 s on 16 vCPUs (AMD EPYC).", "r²SCAN+U+rVV10 single point with independent-particle optics (6 atoms, 240 k-points, 65 bands, k·p interpolation between the k-points, spin-polarised): 41 s on 16 vCPUs (Intel Xeon).", "r²SCAN+U+rVV10 single point with independent-particle optics (6 atoms, 240 k-points, 1 k-point for the optics, 16 empty bands, spin-polarised): 24 s on 16 vCPUs (Intel Xeon).", "Together these used 20 vCPU-minutes."]}}